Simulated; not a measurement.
{"formula": "K3US4", "space_group": "P2/c", "property": "Bader charges", "method": {"name": "r²SCAN+rVV10, with Bader's analysis of the density", "program": "our DFT code", "known_error": "In our tests on over 100 crystals, our DFT code's and VASP's mean charges of an element differed by 0.01 e in the median, and by about 0.3 e at most, in perchlorates, where our DFT code's match a calculation with all the electrons."}, "notes": ["Sites are numbered by element in the order of the structure's list, and are given only where an element's atoms differ by 0.05 e or more.", "A Bader charge is not an oxidation state: in a salt it's usually smaller, and in an alloy it also counts how the atoms share the space.", "Our own script averages the atoms' charges, and gives any maximum of the density on a bond between two like atoms of a non-metal or metalloid to those atoms.", "The values leave out spin–orbit coupling.", "The remaining notes are on the crystal's structure and ground state.", "A partly filled 5f shell has several states in r²SCAN, and a calculation can end in one that is up to 0.1 eV per atom above the lowest, with another gap and another ranking of the magnetic orders.", "The ground state's moments on uranium are the spins alone, without the orbital moments that spin–orbit coupling brings. The real moments on uranium, and their order, may be quite different, or they may vanish.", "r²SCAN puts the filled 5f levels of uranium too high and the empty ones too low, so the real gap may be much wider than r²SCAN's.", "With spin–orbit coupling a gap in r²SCAN+rVV10 is usually too narrow, so it needn't be nearer the real one than the gap without.", "r²SCAN+rVV10 can choose the wrong magnetic order, or give one to a crystal that really has none."], "structure": {"cell": {"a": 7.674, "b": 8.683, "c": 7.171, "beta": 109.56}, "sites": [["K", "2e", 0, 0.1169, 0.25], ["K", "2e", 0, 0.613, 0.25], ["K", "2f", 0.5, 0.3852, 0.25], ["U", "2f", 0.5, 0.8773, 0.25], ["S", "4g", 0.2801, 0.3269, 0.5425], ["S", "4g", 0.3063, 0.0998, 1.0003]], "relaxed_in": "r²SCAN+rVV10", "starting_structure": "a calculated one from the Alexandria database"}, "values": {"mean_charges_e": {"K": 0.81, "U": 2.19, "S": -1.15}, "charges_of_unlike_sites_e": {"S1": -1.18, "S2": -1.13}, "mean_basin_volumes_Å3": {"K": 21.6, "U": 18.8, "S": 35.3}}, "ground_state": {"method": "r²SCAN+rVV10", "program": "our DFT code", "energy_above_hull_meV_per_atom": 0, "magnetic_order": "antiferromagnetic"}, "run_times": {"this_property": ["Our DFT code, r²SCAN+rVV10 single point with Bader charges (16 atoms, 90 k-points, spin-polarised): 57 s on 16 vCPUs (AMD EPYC)."]}}